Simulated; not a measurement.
{"formula": "MnPdTe2", "space_group": "R3m", "property": "magnetocrystalline anisotropy and orbital moments", "method": {"name": "r²SCAN with spin–orbit coupling, in the projected form, by second variation, summed by tetrahedra", "program": "dft", "known_error": "On 20 ferromagnetic metals in our tests, given their measured structures and orders, it had the measured easy direction for 16 and the anisotropy constant within a factor of two for 10, but another order can reverse its sign. r²SCAN has no unique form for spins that can tilt. On 60 random magnets with small cells, in the DFT code but with smearing, older PAW data and coarser k-meshes, the spin–orbit part in its multicollinear form, which we trust less, differed from the projected form's by a median of 21%, and had the other sign for 6. In the projected form, second variation came within 10% of self-consistent runs for 56 of the 58 of those that had both."}, "notes": ["The anisotropy field is 2K/M, the magnetic hardness is √(K/μ₀M²), and the bound on the energy product is for a coercivity as large as that field.", "The anisotropy is for 0 K, and includes the dipolar energy. We haven't tested the orbital moments against measurements.", "An element's sites are numbered as they come in the structure.", "The remaining notes are on the crystal's structure and ground state.", "r²SCAN+rVV10 can give a metal moments that are too large, or that the real one lacks, and can choose the wrong order."], "values": {"anisotropy_constant_MJ_per_m3": 1.88, "anisotropy_energy_meV_per_magnetic_atom": 1.2, "easy_axis": "c", "direction_is_clear_of_the_k_point_error": true, "anisotropy_field_T": 11, "magnetic_hardness_parameter": 3.63, "bound_on_the_energy_product_kJ_per_m3": 36, "spin_magnetisation_T": 0.42, "orbital_moments_μB": {"spins along c": {"Mn": 0.026, "Pd": 0.009, "Te1": 0.048, "Te2": 0.009}, "spins along a": {"Mn": 0.041, "Pd": 0.012, "Te1": 0.026, "Te2": 0.015}}}, "structure": {"cell": {"a": 4.12, "c": 20.916}, "sites": [["Mn", "3a", 0, 0, 0], ["Pd", "3a", 0, 0, 0.2629], ["Te", "3a", 0, 0, 0.3931], ["Te", "3a", 0, 0, 0.8723]], "relaxed_in": "r²SCAN+rVV10", "starting_structure": "a calculated one from the Alexandria database"}, "ground_state": {"method": "r²SCAN+rVV10", "program": "dft", "energy_above_hull_meV_per_atom": 105, "magnetic_order": "ferromagnetic"}, "notes_on_the_results": {"notes": ["Spin–orbit coupling is added to the collinear state by second variation. In r²SCAN the spin moments within atomic spheres are Mn 4.00, Pd −0.12, Te1 −0.11, Te2 −0.13 μB.", "The easy axis is c. Spins at right angles to it, along a, cost 1.21 meV per magnetic atom more, so K = 1.88 MJ/m³, to within about 0.10 from the k-points and how they are summed.", "In meV per magnetic atom, the energy along a less that along c is made of +1.32 from spin–orbit coupling in second variation with smearing, −0.06 from removing the smearing and −0.06 from the dipolar fields between the atoms (without a sample's shape). Half the change in each element's spin–orbit energy is Mn +0.12, Pd −0.50, Te +1.74. That splits what two elements cause together equally between them, and would add up to the first part if second order were exact.", "Orbital moments are means over a site's atoms, projected on orthogonalised (Löwdin) atomic orbitals, in second variation, and positive where parallel to the atom's spin.", "The dipolar part is summed over the spin density of the run without spin–orbit coupling. It leaves out each atom's field on itself, taking an atom to be all the points that lie nearest to it.", "In its projected form, r²SCAN sees the spin density only along the direction that is being tested, so a tilt of the spins away from that direction has no exchange field.", "The finest k-mesh has 10,584 points. The directions' energies are summed on it by tetrahedra, which have no smearing but converge more slowly with the k-mesh. The density, the spin and orbital moments and the elements' shares have a Gaussian smearing of 0.1 eV. The PAW data and the cutoff, of 528 eV, are the defaults of the DFT code."]}, "run_times": {"this_property": ["r²SCAN single point (4 atoms, 392 k-points, spin-polarised): 18 s on 4 vCPUs (Intel Xeon).", "NumPy and SciPy, dipolar sum over the spin density: 2 s on 4 vCPUs (Intel Xeon).", "r²SCAN single point with force-theorem magnetic anisotropy, continued from the converged state, 3 runs (4 atoms, 392 k-points, spin-polarised): from 45 s to 4.3 min (10,584-point k-mesh for the non-self-consistent bands) on 4 vCPUs (Intel Xeon), summing to 6.9 min.", "Together these used 29 vCPU-minutes."]}}